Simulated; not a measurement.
{"formula": "TlAgMgCl4", "space_group": "P2_1/m", "property": "relaxed structure and formation energy", "method": {"name": "r²SCAN+rVV10", "program": "our DFT code"}, "notes": ["A learned potential took the relaxation's first steps, and DFT finished it. No distortion of lower symmetry was looked for, except any that an order of spins or orbitals brings, so the crystal may be unstable against one.", "The values with spin–orbit coupling rest on a further run, with no atom moved. All the others leave it out. In our tests on six compounds, our DFT code and VASP differed by 0.01 eV per atom on average in the coupling's effect on the formation energy.", "The hull is built from a list of measured and predicted phases of these elements, in the same method. Most of those were relaxed by a learned potential and then loosely by DFT, which in a few left the potential's cell as it was.", "In our tests the cohesive energies of 22 transition metals missed by 0.4 eV per atom on average, and a compound carries its elements' errors in proportion.", "Without spin–orbit coupling, which lowers free atoms of Tl, Pb, Bi and Po, the cohesive energy is too high.", "A label such as Cl1 counts that element's sites, in the structure's order.", "The formation energy is relative to hcp Tl, fcc Ag, hcp Mg and Cl₂ molecules.", "Our list of phases has no other structure of this formula, so none was compared.", "r²SCAN+rVV10 puts Cu's and Ag's filled d levels too high, so such a compound's gap is typically 1 to 2 eV too narrow, and can close.", "With spin–orbit coupling a gap in r²SCAN+rVV10 is usually too narrow, so it needn't be nearer the real one than the gap without."], "values": {"formation_energy_eV_per_atom": -1.426, "energy_above_hull_meV_per_atom": 88, "cohesive_energy_eV_per_atom": 3.22, "band_gap_eV": 3.71, "gap_is_direct": false, "least_direct_gap_eV": 3.75, "density_g_per_cm3": 4.4, "volume_Å3_per_atom": 25.8, "magnetic_order": "none", "formation_energy_with_spin_orbit_eV_per_atom": -1.398, "band_gap_with_spin_orbit_eV": 3.58, "least_direct_gap_with_spin_orbit_eV": 3.61, "dimensions_of_bonding": 3, "is_polar": false, "nearest_neighbours_Å": {"Mg–Cl": 2.31, "Ag–Cl": 2.56, "Tl–Cl": 3.12}, "neighbours": {"Tl": "9 Cl at 3.12 to 3.75 Å and 1 Mg at 3.74 Å", "Ag": "5 Cl (1 at 2.56, 2 at 2.70 and 2 at 2.84 Å)", "Mg": "4 Cl (1 at 2.31, 1 at 2.32 and 2 at 2.36 Å) [MgCl₄ tetrahedron, angles 95 to 117°]", "Cl1": "1 Mg at 2.32 Å, 1 Ag at 2.56 Å and 1 Tl at 3.19 Å", "Cl2": "1 Mg at 2.31 Å and 4 Tl (1 at 3.12, 2 at 3.56 and 1 at 3.75 Å)", "Cl3": "1 Mg at 2.36 Å, 2 Ag at 2.70 and 2.84 Å and 2 Tl at 3.29 and 3.40 Å"}, "shortest_distances_of_other_pairs_Å": {"Ag–Mg": 3.22}, "lowest_mixture_of_other_formulas": [{"formula": "TlMgCl3", "space_group": "Pnma", "share_of_atoms": 0.714, "formation_energy_eV_per_atom": -1.85, "structure_is_from": "OQMD"}, {"formula": "AgCl", "space_group": "Fm-3m", "share_of_atoms": 0.286, "formation_energy_eV_per_atom": -0.673, "structure_is_from": "the Materials Project"}], "energy_above_that_mixture_meV_per_atom": 88}, "structure": {"cell": {"a": 6.358, "b": 6.894, "c": 8.565, "beta": 105.79}, "sites": [["Tl", "2e", 0.2344, 0.25, 0.0504], ["Ag", "2e", 0.1944, 0.25, 0.5387], ["Mg", "2e", 0.7686, 0.25, 0.6739], ["Cl", "2e", 0.5224, 0.25, 0.4188], ["Cl", "2e", 0.624, 0.25, 0.8937], ["Cl", "4f", 0.0293, -0.001, 0.7165]], "relaxed_in": "r²SCAN+rVV10", "before_relaxation": {"source": "a calculated one from the Alexandria database", "space_group": "P2_1/m", "cell": {"a": 6.647, "b": 7.283, "c": 8.619, "beta": 104.04}, "sites": [["Tl", "2e", 0.2433, 0.25, 0.045], ["Ag", "2e", 0.1654, 0.25, 0.5239], ["Mg", "2e", 0.7562, 0.25, 0.6788], ["Cl", "2e", 0.5094, 0.25, 0.4343], ["Cl", "2e", 0.6361, 0.25, 0.911], ["Cl", "4f", 0.0094, 0.0108, 0.7128]]}}, "notes_on_the_results": {"notes": ["Through its 9 Cl, Tl shares faces with 2 Tl, 1 Ag and 1 Mg, edges with 2 Tl, 1 Ag and 2 Mg, and corners with 4 Tl, 4 Ag and 2 Mg. Through its 5 Cl, Ag shares a face with 1 Tl, edges with 1 Tl, 2 Ag and 1 Mg, and corners with 4 Tl and 3 Mg. Through its 4 Cl, Mg shares a face with 1 Tl, edges with 2 Tl and 1 Ag, and corners with 2 Tl and 3 Ag.", "No moments survive from a start with parallel spins.", "The band gap is indirect, from the zone-boundary point k = (0.5, 0, 0) to the zone-boundary point k = (0, 0, 0.5). The least direct gap lies at the zone-boundary point k = (0, 0, 0.5). Here k is in the reciprocal axes of the conventional cell."], "on_the_method": {"known_error": "On compounds with a large volume per atom in our tests, it missed measured formation enthalpies by 0.06 eV per atom and volumes by 1.7% on average. Its competing phases and elements may have used any of our builds. Put on one zero, their energies agreed within 0.13 meV per atom in nine of ten, but about one magnetic run in fifty ended in another state."}}, "run_times": {"relaxation_and_ground_state": ["The learned potential PET-MAD, first guess at the structure, which DFT may not use (14 atoms): 14 s on 4 vCPUs (AMD EPYC).", "Our DFT code, r²SCAN+rVV10 single point, 2 runs (14 atoms): 14 s (3×3×3 k-mesh) and 31 s (24 k-points, spin-polarised) on 4 vCPUs (Intel Xeon).", "Our DFT code, r²SCAN+rVV10 relaxation, 2 runs (14 atoms): 11 s (120 k-points, 2 steps) and 17 s (24 k-points, 8 steps) on 16 vCPUs (Intel Xeon).", "Our DFT code, r²SCAN+rVV10 single point with band energies, 2 runs (14 atoms, 24 k-points): 12 s (bands at 36 k-points) and 15 s (bands at 86 k-points) on 16 vCPUs (Intel Xeon).", "Our DFT code, r²SCAN+rVV10+SOC single point with band energies, 2 runs (14 atoms, 3×3×3 k-mesh): 15 s (with a search for the band edges over many further k-points) and 24 s (bands at 14 k-points) on 16 vCPUs (Intel Xeon).", "Together these used 29 vCPU-minutes."]}}